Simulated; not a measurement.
{"formula": "Ba4Am3O10", "space_group": "I4/mmm", "property": "relaxed structure and formation energy", "method": {"name": "r²SCAN", "program": "dft", "known_error": "On compounds of Pa to Cm in our tests, with or without rVV10, it missed over 50 measured formation enthalpies by 0.07 to 0.08 eV per atom and 147 volumes by 2.2% on average."}, "notes": ["DFT took every step of the relaxation. No distortion of lower symmetry was looked for, except any that an order of spins or orbitals brings, so the crystal may be unstable against one.", "The values with spin–orbit coupling rest on a further run, with no atom moved and the spins started along c. All the others leave it out. With Pa to Cm we haven't tested the coupling's effect on the formation energy against measurement, and it can differ much between functionals and between programs.", "The hull is built from a list of measured and predicted phases of these elements, in the same method. Most of those were relaxed by a learned potential and then loosely by DFT, which in a few left the potential's cell as it was.", "In our tests the cohesive energies of Th to Cm missed by up to 1 eV per atom.", "The density takes Am's mass number as 243.", "The states at the Fermi level are averaged over about 0.1 eV.", "A label such as Ba1 counts that element's sites, in the structure's order.", "The formation energy is relative to bcc Ba, distorted double hcp Am (antiferromagnetic in r²SCAN, unlike the real metal) and O₂ molecules.", "Our list of phases has no other structure of this formula, so none was compared.", "Nearly all the compounds of Am from which the hull is built are copies of like elements' compounds, so a missing competing phase is likelier than usual.", "A partly filled 5f shell has several states in r²SCAN, and a calculation can end in one that is up to 0.1 eV per atom above the lowest, with another gap and another ranking of the magnetic orders. In our tests against measurement, r²SCAN bound trivalent americium too weakly, by about 0.8 eV for each Am atom, and tetravalent by 0.4. So it can make americium divalent where it really isn't.", "The moments on americium are the spins alone, without the orbital moment, which opposes the spin and is usually as large or larger. The real moments on americium, and their order, may be quite different, or they may vanish.", "Americium has no stable isotope, so this crystal is radioactive.", "r²SCAN can give a metal moments that are too large, or that the real one lacks, and can choose the wrong order."], "caution": "Some of these results are doubtful; see the notes after them.", "structure": {"cell": {"a": 4.394, "c": 30.929}, "sites": [["Ba", "4e", 0, 0, 0.2956], ["Ba", "4e", 0, 0, 0.4295], ["Am", "2a", 0, 0, 0], ["Am", "4e", 0, 0, 0.1425], ["O", "4c", 0, 0.5, 0], ["O", "4e", 0, 0, 0.0725], ["O", "4e", 0, 0, 0.2133], ["O", "8g", 0, 0.5, 0.1416]], "relaxed_in": "r²SCAN", "before_relaxation": {"source": "a guess, made by putting other elements into another crystal's structure, with its cell estimated from like compounds, by learned potentials and a fit to DFT's volumes", "left_out_as_compressed": true, "compared_with": "the relaxed cell, which is over 3% larger"}}, "values": {"formation_energy_eV_per_atom": -3.022, "energy_above_hull_meV_per_atom": 21, "cohesive_energy_eV_per_atom": 5.58, "band_gap_eV": 0.0, "states_at_fermi_level_per_eV_per_atom": 0.28, "unenhanced_sommerfeld_coefficient_mJ_per_K2_per_mol_of_atoms": 0.65, "density_g_per_cm3": 8.0, "volume_Å3_per_atom": 17.57, "magnetic_order": "ferromagnetic", "kind_of_order_is_decided_in_this_method": false, "net_moment_μB_per_formula_unit": 15.0, "formation_energy_with_spin_orbit_eV_per_atom": -3.096, "band_gap_with_spin_orbit_eV": 0.0, "states_at_fermi_level_with_spin_orbit_per_eV_per_atom": 0.29, "dimensions_of_bonding": 3, "is_polar": false, "nearest_neighbours_Å": {"Am–O": 2.17, "Ba–O": 2.55}, "neighbours": {"Ba1": "9 O (1 at 2.55, 4 at 2.93 and 4 at 3.12 Å)", "Ba2": "12 O (4 at 3.10 and 8 at 3.11 Å) [BaO₁₂ cuboctahedron]", "Am1 and Am2": "6 O at 2.17 to 2.24 Å [AmO₆ octahedron]", "O1, O2 and O4": "2 Am at 2.17 to 2.24 Å (179 to 180° apart) and 4 Ba at 2.93 to 3.11 Å", "O3": "1 Am at 2.19 Å and 5 Ba (1 at 2.55 and 4 at 3.12 Å)"}, "shortest_distances_of_other_pairs_Å": {"Ba–Am": 3.65}, "lowest_mixture_of_other_formulas": [{"formula": "BaAmO3", "space_group": "R-3c", "share_of_atoms": 0.588, "formation_energy_eV_per_atom": -3.08, "structure_is_by_analogy": true}, {"formula": "Ba2AmO4", "space_group": "Pbam", "share_of_atoms": 0.412, "formation_energy_eV_per_atom": -2.989, "structure_is_by_analogy": true}], "energy_above_that_mixture_meV_per_atom": 21}, "notes_on_the_results": {"notes": ["Through its 9 O, Ba1 shares faces with 5 Ba and 4 Am, edges with 4 Ba, and corners with 8 Ba and 1 Am. Through its 12 O, Ba2 shares faces with 6 Ba and 8 Am, and corners with 12 Ba. Through its 6 O, Am1 shares faces with 8 Ba, and corners with 6 Am (Am–O–Am 180°). Through its 6 O, Am2 shares faces with 8 Ba, and corners with 1 Ba and 5 Am (Am–O–Am 179 to 180°).", "The relaxed crystal is itself among the listed phases, one built by analogy with a form of Ba₄Pu₃O₁₀.", "The magnetic order is undecided, since the lowest states are too close to rank with confidence.", "Its electrons could fill whole bands, but these overlap the next by at least 1.92 eV. r²SCAN puts the filled 5f levels of americium too high and the empty ones too low, which can close a gap, and then makes its magnetic order unreliable. Such salts are usually insulators, so the real crystal may well have a gap."]}, "run_times": {"relaxation_and_ground_state": ["r²SCAN single point, 4 runs (17 atoms, spin-polarised): from 41 s (49 k-points) to 81 s (128 k-points, light settings) on 4 vCPUs (Intel Xeon), summing to 3.9 min.", "r²SCAN single point, 10 runs (spin-polarised): from 20 s (17 atoms, 200 k-points, light settings) to 2.2 min (34 atoms, 64 k-points, light settings) on 16 vCPUs, summing to 9.6 min.", "r²SCAN relaxation, 3 runs (spin-polarised): from 1.8 min (17 atoms, 144 k-points, 7 steps) to 9.8 min (34 atoms, 30 k-points, 12 steps) on 16 vCPUs (Intel Xeon), summing to 14 min.", "r²SCAN single point with band energies, 3 runs (17 atoms, 288 k-points, spin-polarised): from 32 s (bands at 21 k-points) to 78 s (bands at 91 k-points) on 16 vCPUs, summing to 2.4 min.", "r²SCAN single point with density of states (17 atoms, 81 k-points, 648-point k-mesh for the density of states, spin-polarised): 37 s on 16 vCPUs (Intel Xeon).", "r²SCAN+SOC single point with density of states (17 atoms, 81 k-points, 648-point k-mesh for the density of states): 5.3 min on 16 vCPUs (Intel Xeon).", "Together these used 8.8 vCPU-hours."]}}